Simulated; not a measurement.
{"formula": "AuSn4SeS2", "space_group": "P2/m", "property": "Bader charges", "method": {"name": "r²SCAN, with Bader's analysis of the density", "program": "our DFT code", "known_error": "In our tests on over 100 crystals, our DFT code's and VASP's mean charges of an element differed by 0.01 e in the median, and by about 0.3 e at most, in perchlorates, where our DFT code's match a calculation with all the electrons."}, "notes": ["Sites are numbered by element in the order of the structure's list, and are given only where an element's atoms differ by 0.05 e or more.", "A Bader charge is not an oxidation state: in a salt it's usually smaller, and in an alloy it also counts how the atoms share the space.", "Our own script averages the atoms' charges, and gives any maximum of the density on a bond between two like atoms of a non-metal or metalloid to those atoms.", "Electrons between the atoms, as in an electride, count as an atom's unless the density has a maximum there.", "The values leave out spin–orbit coupling."], "values": {"mean_charges_e": {"Au": -0.87, "Sn": 0.94, "Se": -0.91, "S": -0.99}, "charges_of_unlike_sites_e": {"Sn1": 0.97, "Sn2": 0.92, "S1": -1.05, "S2": -0.94}, "mean_basin_volumes_Å3": {"Au": 27.0, "Sn": 21.8, "Se": 28.3, "S": 25.7}}, "structure": {"cell": {"a": 7.132, "b": 3.973, "c": 7.193, "beta": 107.82}, "sites": [["Au", "1a", 0, 0, 0], ["Sn", "2m", 0.2376, 0, 0.7483], ["Sn", "2n", 0.2377, 0.5, 0.2473], ["Se", "1e", 0.5, 0.5, 0], ["S", "1f", 0, 0.5, 0.5], ["S", "1g", 0.5, 0, 0.5]], "relaxed_in": "r²SCAN", "starting_structure": "a calculated one from the Alexandria database"}, "ground_state": {"method": "r²SCAN", "program": "our DFT code", "energy_above_hull_meV_per_atom": 113, "magnetic_order": "none"}, "run_times": {"this_property": ["Our DFT code, r²SCAN single point with Bader charges (8 atoms, 432 k-points): 11 s on 16 vCPUs (AMD EPYC)."]}}